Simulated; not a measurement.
{"material": "amorphous Ga₀.₆Hf₀.₄O₁.₀₃N₀.₄₄ on SiGe₃", "family": "amorphous insulators on silicon, germanium and other cubic channels", "design": {"channel": "SiGe3", "host": "Ga", "guest": "Hf", "share": 0.4, "nitrogen": 0.3}, "what": "one periodic stack of amorphous Ga₀.₆Hf₀.₄O₁.₀₃N₀.₄₄ and SiGe₃(001), with two interfaces", "formula": "Ga33Hf22Ge64N29O66Si24", "method": "A stack is periodic, with two abrupt interfaces on SiGe₃(001), and has no native oxide, interlayer, hydrogen or fixed charge. The insulator has just enough extra anions to take the electrons of the faces' cut bonds. The channel is an unstrained, ordered cell of eight atoms, and not a random alloy. The insulator was melted and quenched between the faces by the learned potential PET-MAD, with every mass set to 25 u, under restraints that keep the channel whole, its back bonds free of anions, the anions apart and the film unpolarised. Then r²SCAN relaxed it for up to about eight steps at one k-point, with the channel's inner planes held, and lined up the two sides by the potentials at their atoms. The insulator's edges are medians over 6 cells of the glass alone, which PET-MAD quenched and r²SCAN relaxed. They are from PBE0 with 1/ε∞ of exact exchange, in one snapshot of PET-MAD's zero-point and 300 K vibrations. The channel's edges are HSE06's at r²SCAN's lattice, with the valence edge raised as spin–orbit coupling raises r²SCAN's. The code is our DFT code, but for the channel's lattice and spin–orbit shift and the glass's ε∞, which are VASP's.", "check_against_measurements": {"summary": "This method failed its check, against internal photoemission from one group on 12 channels and photoemission from seven groups on silicon. Between channels, a change in the insulator's conduction edge over the channel's valence edge was 0.68 eV off (root mean square), where 0.5 was allowed and predicting no change gives 0.70. A change of insulator was 0.69 eV off for electrons, against 0.64, and 0.87 for holes, against 0.92. Without silica, both were about twice as far off as predicting no change. Against internal photoemission, the conduction edges of insulators other than silica lay 0.5 eV too low on silicon, on average, and 0.5 eV too high on germanium. Barriers for holes were 0.7 eV too high on average, and Al₂O₃'s and HfO₂'s on silicon 0.9 to 2.3 eV too high. Nine of the alloy channels weren't compared, SiGe among them. The channel's gap, which the barrier for electrons subtracts, is unchecked, as are the density, the permittivity and the bonds.", "properties": {}}, "caveats": ["The potential feels no long-range field, and it sets where the ions near the interface end up, and so the interface's dipole. Melting eight pairs again in r²SCAN moved their mean barriers by up to 0.7 eV, and the standard errors leave that out.", "A stack has a gap if r²SCAN gives it over 0.3 eV at its one k-point. The others are averaged in, and the mean is unsound if they are the majority.", "By our own rule, a cell is partly crystallised if its cations' strongest Bragg peak is over half a perfect crystal's. Glassy ones have 0.15 to 0.4 of it, and some lie between.", "The hybrid's gaps of these glasses can miss those of real films by about 2 eV either way. Silica's is 9.9 eV against a measured 8.9 (Afanas'ev and Stesmans, 2000)."], "this_stack": {"electron_barrier_ev": 1.218, "hole_barrier_ev": 2.104, "r2scan_gap_at_one_k_point_ev": 0.05}, "mean_of_all_stacks": {"electron_barrier_ev": 0.94, "hole_barrier_ev": 2.383, "percent_with_a_gap": 70.0}, "partly_crystallised": false, "strongest_bragg_peak_of_the_cations": 0.211, "mean_atom_of_the_channel_faces": {"bonds_to_insulator_anions": 1.875, "bonds_to_insulator_cations": 0.0, "bonds_along_the_face": 0.125, "share_with_under_four_bonds": 0.0}, "largest_force_left_ev_angstrom": 0.067, "quench_ps": 13.8, "structure_from_learned_potential": {"lattice_angstrom": [[11.229, 0.0, 0.0], [0.0, 11.229, 0.0], [0.0, 0.0, 32.316]], "sites_fractional": [["Ge", 0.9949, 0.9788, 0.4281], ["Ge", 0.2606, 0.2835, 0.4426], ["Ge", 0.032, 0.5421, 0.4312], ["Ge", 0.2552, 0.7407, 0.4382], ["Ge", 0.5267, 0.025, 0.4411], ["Ge", 0.7656, 0.2211, 0.4391], ["Ge", 0.4897, 0.473, 0.4275], ["Ge", 0.7826, 0.781, 0.4301], ["Ge", 0.372, 0.13, 0.3977], ["Ge", 0.378, 0.6245, 0.3899], ["Ge", 0.8812, 0.118, 0.3866], ["Ge", 0.8822, 0.6338, 0.3873], ["Si", 0.1335, 0.3862, 0.3922], ["Si", 0.1425, 0.8723, 0.3903], ["Si", 0.6452, 0.3656, 0.393], ["Si", 0.6295, 0.8869, 0.3921], ["Si", 0.2563, 0.0045, 0.3497], ["Si", 0.2522, 0.5017, 0.3473], ["Si", 0.7479, 0.001, 0.3465], ["Si", 0.7535, 0.4997, 0.3491], ["Ge", 0.0074, 0.2571, 0.3492], ["Ge", 0.0106, 0.7577, 0.3463], ["Ge", 0.5039, 0.2501, 0.3506], ["Ge", 0.5065, 0.7558, 0.3495], ["Ge", 0.1264, 0.1236, 0.304], ["Ge", 0.3736, 0.3764, 0.304], ["Ge", 0.1264, 0.6236, 0.304], ["Ge", 0.3736, 0.8764, 0.304], ["Ge", 0.6264, 0.1236, 0.304], ["Ge", 0.8736, 0.3764, 0.304], ["Ge", 0.6264, 0.6236, 0.304], ["Ge", 0.8736, 0.8764, 0.304], ["Ge", 0.0014, 0.9986, 0.2596], ["Ge", 0.2486, 0.2514, 0.2596], ["Ge", 0.0014, 0.4986, 0.2596], ["Ge", 0.2486, 0.7514, 0.2596], ["Ge", 0.5014, 0.9986, 0.2596], ["Ge", 0.7486, 0.2514, 0.2596], ["Ge", 0.5014, 0.4986, 0.2596], ["Ge", 0.7486, 0.7514, 0.2596], ["Ge", 0.3736, 0.1236, 0.2162], ["Ge", 0.3736, 0.6236, 0.2162], ["Ge", 0.8736, 0.1236, 0.2162], ["Ge", 0.8736, 0.6236, 0.2162], ["Si", 0.1264, 0.3764, 0.2162], ["Si", 0.1264, 0.8764, 0.2162], ["Si", 0.6264, 0.3764, 0.2162], ["Si", 0.6264, 0.8764, 0.2162], ["Si", 0.2486, 0.9986, 0.1737], ["Si", 0.2486, 0.4986, 0.1737], ["Si", 0.7486, 0.9986, 0.1737], ["Si", 0.7486, 0.4986, 0.1737], ["Ge", 0.0014, 0.2514, 0.1737], ["Ge", 0.0014, 0.7514, 0.1737], ["Ge", 0.5014, 0.2514, 0.1737], ["Ge", 0.5014, 0.7514, 0.1737], ["Ge", 0.1264, 0.1236, 0.1303], ["Ge", 0.3736, 0.3764, 0.1303], ["Ge", 0.1264, 0.6236, 0.1303], ["Ge", 0.3736, 0.8764, 0.1303], ["Ge", 0.6264, 0.1236, 0.1303], ["Ge", 0.8736, 0.3764, 0.1303], ["Ge", 0.6264, 0.6236, 0.1303], ["Ge", 0.8736, 0.8764, 0.1303], ["Ge", 0.0017, 0.9946, 0.0838], ["Ge", 0.2503, 0.2554, 0.0827], ["Ge", 0.0022, 0.5002, 0.0853], ["Ge", 0.2434, 0.7546, 0.0832], ["Ge", 0.4967, 0.0041, 0.0844], ["Ge", 0.7471, 0.2539, 0.0899], ["Ge", 0.4958, 0.5023, 0.0838], ["Ge", 0.7475, 0.7562, 0.0838], ["Ge", 0.3682, 0.1232, 0.037], ["Ge", 0.3652, 0.6255, 0.0383], ["Ge", 0.8638, 0.1245, 0.0476], ["Ge", 0.8645, 0.6153, 0.0429], ["Si", 0.1335, 0.3904, 0.0393], ["Si", 0.1175, 0.8731, 0.0354], ["Si", 0.6288, 0.3732, 0.0461], ["Si", 0.6339, 0.896, 0.0401], ["Si", 0.2703, 0.9705, 0.9923], ["Si", 0.2145, 0.5406, 0.9898], ["Si", 0.7133, 0.0646, 0.9979], ["Si", 0.7708, 0.4613, 0.0007], ["Ge", 0.9883, 0.2592, 0.0088], ["Ge", 0.979, 0.7326, 0.9937], ["Ge", 0.541, 0.2227, 0.0034], ["Ge", 0.4956, 0.7739, 0.0021], ["Hf", 0.9032, 0.1397, 0.9165], ["O", 0.8545, 0.7434, 0.8571], ["O", 0.1093, 0.4772, 0.8673], ["Ga", 0.2466, 0.0347, 0.5835], ["Ga", 0.3988, 0.8091, 0.6169], ["N", 0.3908, 0.3718, 0.4574], ["Ga", 0.732, 0.6705, 0.9416], ["Ga", 0.638, 0.2595, 0.7643], ["N", 0.7443, 0.8902, 0.7004], ["Ga", 0.642, 0.6691, 0.654], ["O", 0.1109, 0.6225, 0.6472], ["Hf", 0.7885, 0.3462, 0.538], ["O", 0.108, 0.0634, 0.7915], ["O", 0.2222, 0.4123, 0.6127], ["Ga", 0.7483, 0.77, 0.7397], ["Hf", 0.674, 0.8709, 0.5843], ["N", 0.8941, 0.876, 0.4576], ["O", 0.8563, 0.8774, 0.6175], ["Ga", 0.4164, 0.8816, 0.5207], ["N", 0.3632, 0.8499, 0.7851], ["O", 0.3853, 0.331, 0.5608], ["O", 0.6953, 0.8513, 0.7894], ["N", 0.7109, 0.1184, 0.7486], ["Ga", 0.6541, 0.0278, 0.703], ["N", 0.1918, 0.6886, 0.734], ["Hf", 0.4144, 0.1551, 0.6803], ["N", 0.3329, 0.7688, 0.9116], ["O", 0.2388, 0.6721, 0.8315], ["Ga", 0.2495, 0.6681, 0.6805], ["Ga", 0.0495, 0.7733, 0.7377], ["Hf", 0.6944, 0.7014, 0.8323], ["O", 0.8725, 0.3618, 0.9941], ["O", 0.9563, 0.4947, 0.4762], ["N", 0.7259, 0.507, 0.954], ["Ga", 0.9383, 0.8209, 0.899], ["Ga", 0.367, 0.9008, 0.7299], ["O", 0.665, 0.1058, 0.4567], ["O", 0.3393, 0.5194, 0.6789], ["Hf", 0.1431, 0.1773, 0.7487], ["N", 0.6577, 0.0472, 0.5729], ["O", 0.8589, 0.2391, 0.4847], ["O", 0.5083, 0.3182, 0.9611], ["Hf", 0.4709, 0.1973, 0.8512], ["Hf", 0.9543, 0.5507, 0.6734], ["Ga", 0.8608, 0.6415, 0.5772], ["Ga", 0.6987, 0.1603, 0.6138], ["O", 0.1079, 0.3065, 0.7936], ["N", 0.2858, 0.5141, 0.9455], ["N", 0.3109, 0.8268, 0.6711], ["N", 0.5583, 0.3942, 0.7319], ["N", 0.4849, 0.0163, 0.4952], ["O", 0.1815, 0.2754, 0.4916], ["O", 0.0176, 0.608, 0.5645], ["Hf", 0.7141, 0.4239, 0.896], ["O", 0.1929, 0.483, 0.5404], ["N", 0.7492, 0.3107, 0.5985], ["O", 0.1062, 0.6345, 0.9779], ["Ga", 0.8879, 0.8946, 0.514], ["Hf", 0.9799, 0.596, 0.8457], ["O", 0.3873, 0.885, 0.9901], ["Ga", 0.4057, 0.3533, 0.7613], ["Hf", 0.6331, 0.6379, 0.5176], ["Ga", 0.1634, 0.5709, 0.5941], ["O", 0.9177, 0.7148, 0.7061], ["O", 0.5838, 0.0422, 0.8319], ["Ga", 0.2906, 0.926, 0.9006], ["O", 0.3204, 0.6393, 0.603], ["Ga", 0.1489, 0.3194, 0.8523], ["O", 0.8049, 0.7791, 0.5466], ["N", 0.3077, 0.2673, 0.7224], ["O", 0.4183, 0.32, 0.6497], ["O", 0.7725, 0.3647, 0.781], ["Hf", 0.408, 0.4795, 0.6026], ["Ga", 0.2221, 0.3217, 0.5539], ["Hf", 0.4107, 0.6295, 0.8178], ["N", 0.5666, 0.7964, 0.6271], ["O", 0.8077, 0.2778, 0.9004], ["N", 0.5669, 0.5179, 0.6365], ["N", 0.8068, 0.6061, 0.6328], ["N", 0.8734, 0.7663, 0.9506], ["N", 0.0161, 0.1771, 0.9627], ["Hf", 0.026, 0.1732, 0.5116], ["N", 0.4931, 0.2499, 0.7944], ["Ga", 0.5007, 0.4381, 0.6817], ["Ga", 0.6008, 0.1123, 0.5222], ["O", 0.1396, 0.64, 0.4553], ["Hf", 0.1866, 0.9647, 0.6686], ["Hf", 0.4856, 0.3847, 0.5127], ["O", 0.5638, 0.7941, 0.5385], ["Ga", 0.6834, 0.0121, 0.7896], ["O", 0.8489, 0.4687, 0.7166], ["O", 0.3386, 0.7927, 0.4799], ["O", 0.3284, 0.494, 0.7793], ["Hf", 0.9545, 0.387, 0.7619], ["Ga", 0.4621, 0.9195, 0.8296], ["Ga", 0.9465, 0.0063, 0.5974], ["O", 0.3136, 0.0793, 0.6383], ["O", 0.2517, 0.0357, 0.7208], ["N", 0.6267, 0.2784, 0.5166], ["O", 0.035, 0.9065, 0.6958], ["O", 0.1046, 0.9816, 0.6134], ["O", 0.948, 0.9811, 0.8835], ["N", 0.08, 0.1843, 0.8792], ["O", 0.4845, 0.0089, 0.7126], ["O", 0.025, 0.5356, 0.7891], ["O", 0.3198, 0.2968, 0.8637], ["Ga", 0.7127, 0.4679, 0.6107], ["Ga", 0.175, 0.5381, 0.7578], ["O", 0.1685, 0.1652, 0.5606], ["O", 0.6038, 0.1382, 0.6617], ["Hf", 0.229, 0.6301, 0.8968], ["O", 0.6525, 0.6252, 0.8903], ["O", 0.6523, 0.6489, 0.7116], ["O", 0.557, 0.3313, 0.8819], ["N", 0.5223, 0.7707, 0.8466], ["Ga", 0.8842, 0.8619, 0.6739], ["N", 0.7565, 0.5271, 0.5493], ["O", 0.8737, 0.1166, 0.6346], ["O", 0.0457, 0.8066, 0.7923], ["O", 0.7742, 0.0587, 0.9526], ["O", 0.4029, 0.5547, 0.8738], ["N", 0.9469, 0.0257, 0.5407], ["O", 0.0661, 0.0779, 0.4625], ["O", 0.0615, 0.7048, 0.8895], ["O", 0.5727, 0.7382, 0.9535], ["O", 0.9744, 0.3951, 0.6429], ["O", 0.9799, 0.3353, 0.5428], ["Ga", 0.4895, 0.7137, 0.9013], ["O", 0.5836, 0.5713, 0.8014], ["O", 0.1228, 0.1994, 0.6727], ["O", 0.9657, 0.2235, 0.7318], ["O", 0.7915, 0.6499, 0.7791], ["O", 0.5558, 0.5261, 0.4759], ["N", 0.094, 0.4387, 0.7161], ["O", 0.5013, 0.5298, 0.5518], ["Ga", 0.0813, 0.0436, 0.8473], ["Ga", 0.161, 0.1603, 0.9332], ["Hf", 0.3844, 0.375, 0.9214], ["Hf", 0.9552, 0.2417, 0.6688], ["Hf", 0.2198, 0.3712, 0.6764], ["O", 0.7127, 0.7051, 0.4701], ["O", 0.8342, 0.5035, 0.8577], ["O", 0.3915, 0.0272, 0.8681], ["N", 0.2238, 0.0082, 0.9451], ["Ga", 0.203, 0.8241, 0.8079], ["N", 0.3431, 0.9059, 0.5721], ["Ga", 0.037, 0.4857, 0.5238], ["O", 0.1798, 0.9155, 0.8563], ["O", 0.2768, 0.2646, 0.9461], ["Hf", 0.6927, 0.5125, 0.7536]]}, "structure_after_r2scan": {"lattice_angstrom": [[11.229, 0.0, 0.0], [0.0, 11.229, 0.0], [0.0, 0.0, 32.316]], "sites_fractional": [["Ge", 0.9845, 0.9708, 0.4288], ["Ge", 0.2513, 0.2805, 0.442], ["Ge", 0.026, 0.5377, 0.4316], ["Ge", 0.2482, 0.7361, 0.4377], ["Ge", 0.5192, 0.02, 0.4409], ["Ge", 0.756, 0.2163, 0.4387], ["Ge", 0.4818, 0.4674, 0.4285], ["Ge", 0.7731, 0.7738, 0.4311], ["Ge", 0.3667, 0.1269, 0.3974], ["Ge", 0.375, 0.6215, 0.3903], ["Ge", 0.8763, 0.1152, 0.3871], ["Ge", 0.8768, 0.6304, 0.3877], ["Si", 0.1282, 0.3835, 0.3915], ["Si", 0.1361, 0.8698, 0.3909], ["Si", 0.6394, 0.3648, 0.3936], ["Si", 0.624, 0.8821, 0.3922], ["Si", 0.2522, 0.0013, 0.3498], ["Si", 0.2497, 0.4998, 0.3475], ["Si", 0.7442, 0.9981, 0.347], ["Si", 0.7502, 0.4968, 0.3491], ["Ge", 0.0036, 0.2538, 0.3489], ["Ge", 0.0069, 0.754, 0.3468], ["Ge", 0.5009, 0.2475, 0.3509], ["Ge", 0.5032, 0.7526, 0.3491], ["Ge", 0.1264, 0.1236, 0.304], ["Ge", 0.3736, 0.3764, 0.304], ["Ge", 0.1264, 0.6236, 0.304], ["Ge", 0.3736, 0.8764, 0.304], ["Ge", 0.6264, 0.1236, 0.304], ["Ge", 0.8736, 0.3764, 0.304], ["Ge", 0.6264, 0.6236, 0.304], ["Ge", 0.8736, 0.8764, 0.304], ["Ge", 0.0014, 0.9986, 0.2596], ["Ge", 0.2486, 0.2514, 0.2596], ["Ge", 0.0014, 0.4986, 0.2596], ["Ge", 0.2486, 0.7514, 0.2596], ["Ge", 0.5014, 0.9986, 0.2596], ["Ge", 0.7486, 0.2514, 0.2596], ["Ge", 0.5014, 0.4986, 0.2596], ["Ge", 0.7486, 0.7514, 0.2596], ["Ge", 0.3736, 0.1236, 0.2162], ["Ge", 0.3736, 0.6236, 0.2162], ["Ge", 0.8736, 0.1236, 0.2162], ["Ge", 0.8736, 0.6236, 0.2162], ["Si", 0.1264, 0.3764, 0.2162], ["Si", 0.1264, 0.8764, 0.2162], ["Si", 0.6264, 0.3764, 0.2162], ["Si", 0.6264, 0.8764, 0.2162], ["Si", 0.2486, 0.9986, 0.1737], ["Si", 0.2486, 0.4986, 0.1737], ["Si", 0.7486, 0.9986, 0.1737], ["Si", 0.7486, 0.4986, 0.1737], ["Ge", 0.0014, 0.2514, 0.1737], ["Ge", 0.0014, 0.7514, 0.1737], ["Ge", 0.5014, 0.2514, 0.1737], ["Ge", 0.5014, 0.7514, 0.1737], ["Ge", 0.1264, 0.1236, 0.1303], ["Ge", 0.3736, 0.3764, 0.1303], ["Ge", 0.1264, 0.6236, 0.1303], ["Ge", 0.3736, 0.8764, 0.1303], ["Ge", 0.6264, 0.1236, 0.1303], ["Ge", 0.8736, 0.3764, 0.1303], ["Ge", 0.6264, 0.6236, 0.1303], ["Ge", 0.8736, 0.8764, 0.1303], ["Ge", 0.0012, 0.9945, 0.0845], ["Ge", 0.2501, 0.2541, 0.0834], ["Ge", 0.0009, 0.4996, 0.0858], ["Ge", 0.2425, 0.754, 0.0835], ["Ge", 0.4948, 0.0044, 0.0851], ["Ge", 0.7461, 0.2545, 0.0902], ["Ge", 0.4952, 0.5025, 0.0844], ["Ge", 0.7465, 0.756, 0.0849], ["Ge", 0.3649, 0.121, 0.037], ["Ge", 0.3639, 0.6232, 0.0382], ["Ge", 0.8604, 0.1211, 0.048], ["Ge", 0.8595, 0.6127, 0.0437], ["Si", 0.1301, 0.3853, 0.0403], ["Si", 0.1145, 0.871, 0.0357], ["Si", 0.6241, 0.3705, 0.0465], ["Si", 0.6322, 0.8946, 0.0415], ["Si", 0.267, 0.9663, 0.9936], ["Si", 0.2107, 0.5348, 0.9919], ["Si", 0.7082, 0.0595, 0.9993], ["Si", 0.7669, 0.4568, 0.0022], ["Ge", 0.9842, 0.2564, 0.0095], ["Ge", 0.9754, 0.7272, 0.9949], ["Ge", 0.5382, 0.2201, 0.0037], ["Ge", 0.4931, 0.7743, 0.0038], ["Hf", 0.8932, 0.1287, 0.9179], ["O", 0.8428, 0.7272, 0.8588], ["O", 0.098, 0.4619, 0.87], ["Ga", 0.2325, 0.0275, 0.5837], ["Ga", 0.3827, 0.8006, 0.6172], ["N", 0.3817, 0.3663, 0.4573], ["Ga", 0.7253, 0.6619, 0.9428], ["Ga", 0.6202, 0.2478, 0.7649], ["N", 0.7226, 0.8782, 0.7], ["Ga", 0.6282, 0.6614, 0.6551], ["O", 0.0956, 0.6151, 0.6484], ["Hf", 0.775, 0.3375, 0.5396], ["O", 0.0994, 0.0563, 0.7937], ["O", 0.2057, 0.4053, 0.6137], ["Ga", 0.7358, 0.7572, 0.7398], ["Hf", 0.661, 0.8627, 0.5852], ["N", 0.8825, 0.8702, 0.4584], ["O", 0.8388, 0.8716, 0.6178], ["Ga", 0.4068, 0.8751, 0.521], ["N", 0.3476, 0.8459, 0.7855], ["O", 0.3713, 0.3255, 0.5621], ["O", 0.6865, 0.8393, 0.79], ["N", 0.694, 0.107, 0.7486], ["Ga", 0.6344, 0.0171, 0.7034], ["N", 0.1725, 0.6822, 0.735], ["Hf", 0.3957, 0.1483, 0.6809], ["N", 0.3256, 0.757, 0.9129], ["O", 0.2263, 0.6621, 0.832], ["Ga", 0.2337, 0.6607, 0.6822], ["Ga", 0.0334, 0.7717, 0.7387], ["Hf", 0.682, 0.6903, 0.8328], ["O", 0.8745, 0.3648, 0.9954], ["O", 0.9488, 0.4905, 0.476], ["N", 0.718, 0.4991, 0.9555], ["Ga", 0.9298, 0.8085, 0.8995], ["Ga", 0.3486, 0.8952, 0.7307], ["O", 0.6549, 0.102, 0.455], ["O", 0.3242, 0.5133, 0.6784], ["Hf", 0.1263, 0.1682, 0.7504], ["N", 0.6432, 0.0393, 0.5742], ["O", 0.8463, 0.234, 0.4847], ["O", 0.5027, 0.3105, 0.9602], ["Hf", 0.4576, 0.185, 0.8517], ["Hf", 0.9393, 0.5451, 0.6757], ["Ga", 0.8472, 0.6338, 0.5786], ["Ga", 0.6838, 0.1522, 0.6156], ["O", 0.0925, 0.2986, 0.7949], ["N", 0.2787, 0.5042, 0.9475], ["N", 0.2946, 0.8182, 0.671], ["N", 0.5412, 0.383, 0.7327], ["N", 0.4763, 0.009, 0.4949], ["O", 0.1667, 0.2667, 0.4886], ["O", 0.0034, 0.5994, 0.5653], ["Hf", 0.6995, 0.4102, 0.8986], ["O", 0.1784, 0.4726, 0.5412], ["N", 0.7381, 0.3017, 0.6002], ["O", 0.1029, 0.6288, 0.9802], ["Ga", 0.8749, 0.8889, 0.515], ["Hf", 0.9666, 0.5771, 0.8501], ["O", 0.3858, 0.8839, 0.9897], ["Ga", 0.388, 0.3443, 0.7623], ["Hf", 0.6222, 0.6306, 0.5183], ["Ga", 0.1478, 0.5658, 0.5951], ["O", 0.8995, 0.7107, 0.7081], ["O", 0.5717, 0.0316, 0.8319], ["Ga", 0.2802, 0.9148, 0.9021], ["O", 0.3045, 0.6329, 0.6023], ["Ga", 0.1372, 0.3059, 0.8537], ["O", 0.7914, 0.7704, 0.5468], ["N", 0.2886, 0.2602, 0.7233], ["O", 0.4018, 0.3118, 0.6505], ["O", 0.7567, 0.3526, 0.7815], ["Hf", 0.3947, 0.4752, 0.6038], ["Ga", 0.2066, 0.3169, 0.5603], ["Hf", 0.3977, 0.6125, 0.8208], ["N", 0.5509, 0.7852, 0.6263], ["O", 0.7935, 0.2658, 0.9041], ["N", 0.5527, 0.5088, 0.6375], ["N", 0.7921, 0.5989, 0.6339], ["N", 0.869, 0.7548, 0.9514], ["N", 0.0054, 0.1701, 0.9637], ["Hf", 0.0162, 0.1673, 0.5113], ["N", 0.4745, 0.2369, 0.7944], ["Ga", 0.4846, 0.4292, 0.6826], ["Ga", 0.5869, 0.1057, 0.5239], ["O", 0.1323, 0.6367, 0.4548], ["Hf", 0.1707, 0.9557, 0.6681], ["Hf", 0.4715, 0.3785, 0.5142], ["O", 0.5539, 0.7886, 0.5379], ["Ga", 0.6712, 0.9998, 0.7898], ["O", 0.8344, 0.4588, 0.7176], ["O", 0.3308, 0.7854, 0.4798], ["O", 0.3135, 0.4872, 0.7796], ["Hf", 0.9386, 0.3786, 0.7639], ["Ga", 0.4481, 0.9093, 0.8297], ["Ga", 0.9311, 0.0005, 0.5981], ["O", 0.2958, 0.0726, 0.6383], ["O", 0.2331, 0.0288, 0.72], ["N", 0.6122, 0.2713, 0.5181], ["O", 0.0178, 0.9016, 0.6952], ["O", 0.0899, 0.9729, 0.6126], ["O", 0.9354, 0.9692, 0.8842], ["N", 0.0679, 0.1715, 0.8804], ["O", 0.4654, 0.0012, 0.712], ["O", 0.009, 0.5274, 0.7922], ["O", 0.3065, 0.2831, 0.8639], ["Ga", 0.6993, 0.4595, 0.6121], ["Ga", 0.1582, 0.5339, 0.7607], ["O", 0.1558, 0.1597, 0.5602], ["O", 0.5865, 0.1309, 0.6625], ["Hf", 0.2204, 0.6183, 0.8987], ["O", 0.6389, 0.6181, 0.8921], ["O", 0.637, 0.6372, 0.7125], ["O", 0.5447, 0.3197, 0.8813], ["N", 0.5089, 0.7605, 0.8472], ["Ga", 0.8657, 0.8585, 0.6746], ["N", 0.7444, 0.518, 0.5504], ["O", 0.8593, 0.1081, 0.6364], ["O", 0.0335, 0.81, 0.7926], ["O", 0.7666, 0.0463, 0.9539], ["O", 0.383, 0.5337, 0.8745], ["N", 0.9313, 0.0218, 0.5413], ["O", 0.0548, 0.0651, 0.4644], ["O", 0.0516, 0.6904, 0.8913], ["O", 0.5701, 0.7391, 0.9551], ["O", 0.9604, 0.3917, 0.6445], ["O", 0.966, 0.3277, 0.5434], ["Ga", 0.4855, 0.7143, 0.9037], ["O", 0.5702, 0.5585, 0.8034], ["O", 0.1038, 0.1981, 0.6717], ["O", 0.9518, 0.2168, 0.7329], ["O", 0.7767, 0.6362, 0.78], ["O", 0.5451, 0.5181, 0.4773], ["N", 0.0784, 0.4358, 0.7182], ["O", 0.4898, 0.5236, 0.5529], ["Ga", 0.0687, 0.0295, 0.8491], ["Ga", 0.1508, 0.1501, 0.9341], ["Hf", 0.3735, 0.3652, 0.9214], ["Hf", 0.9366, 0.2379, 0.6699], ["Hf", 0.2005, 0.3656, 0.6782], ["O", 0.702, 0.6941, 0.4699], ["O", 0.8197, 0.4853, 0.8598], ["O", 0.3787, 0.0155, 0.8688], ["N", 0.2157, 0.9993, 0.9464], ["Ga", 0.1909, 0.8145, 0.8091], ["N", 0.3309, 0.8997, 0.572], ["Ga", 0.023, 0.4773, 0.5247], ["O", 0.1675, 0.9021, 0.8585], ["O", 0.2656, 0.2561, 0.9467], ["Hf", 0.6761, 0.5009, 0.755]]}, "definitions": "The barrier for holes is the channel's valence edge less the insulator's, and that for electrons is the insulator's conduction edge less the channel's. By our own rule, the glass's valence edge passes over one filled level for every 20 anions, which in oxides usually puts it 0.2 to 0.7 eV under the highest, and with nitrogen can put it further. Its conduction edge passes over up to as many empty levels that are spread over fewer than ten atoms.", "run_times": ["r²SCAN and HSE06 on the channel's crystal in our DFT code (8 atoms): 227 s on 16 vCPUs (AMD EPYC).", "melt, quench and vibrations of the glass with PET-MAD, 6 runs (119 atoms): 1,330 to 1,937 s each on 4 vCPUs (AMD EPYC, Intel Xeon).", "r²SCAN relaxation of the glass in our DFT code, 6 runs (119 atoms): 323 to 1,341 s each on 16 vCPUs (Intel Xeon).", "levels of the glass in our DFT code, once with HSE06 and twice with dielectric-dependent PBE0, 6 runs (119 atoms): 588 to 1,391 s each on 16 vCPUs (AMD EPYC, Intel Xeon).", "melt and quench of the insulator on the channel with PET-MAD, 10 runs (238 atoms): 553 to 1,222 s each on 16 vCPUs (AMD EPYC, Intel Xeon).", "r²SCAN relaxation of the stack in our DFT code, 10 runs (238 atoms): 267 to 1,088 s each on 16 vCPUs (AMD EPYC, Intel Xeon)."]}